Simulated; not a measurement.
{"formula": "Ca2UPuN4", "space_group": "P2/m", "property": "orbital make-up of the electronic states", "method": {"name": "r²SCAN, with Löwdin's projections of the states", "program": "our DFT code", "known_error": "In our tests on 61 crystals, our DFT code and VASP agreed within 0.05 eV on a centre and 1 point on a share nine times in ten, but another choice of orbitals often changes a share by 10 to 60% of itself, and typically moves a centre by 0.1 eV, or by 0.3 for an early metal's d and 0.7 for a metal's p."}, "notes": ["Our DFT code projects the states on free atoms' orbitals, made orthogonal by Löwdin's method, and our own script averages over energy, so counts and shares are approximate.", "A shell's centre is the mean energy of the middle 80% of its filled states, over all its element's atoms, and its marks are the means around their 10% and 90% points. Its count includes its share of the bonds, so a formally empty shell has one too.", "What a shell has below the lowest energy that is counted, as in the 2s bands of N, O and F, is left out, so its count can be short.", "Energies are from the Fermi level, and states are counted down to −12 eV. A shell may have gaps between its marks, so its centre is a mean and needn't be a level. Weight in a distant band can pull a mark far out, and the centre too.", "In reality the 5f states of U and Pu are much changed by spin–orbit coupling and by correlation, which are left out, so their figures are only a rough guide.", "Densities of states are of both spins, and are converged to about 5%, except beside narrow peaks and in dips. Those at the Fermi level are averaged over about 0.1 eV, so beside a steep edge they take in its tail.", "The rest of the states lies in shells that aren't named, such as most elements' outer s, or in no orbital, as between the atoms. Most metals' empty p shells aren't projected on, so their neighbours' counts and shares take in part of that weight.", "The empty d shell of Ca is projected on for the shares, and not for the counts.", "The d shells of Ca, U and Pu are wide enough to take in part of the neighbours' states, so their weight in the filled states and at the Fermi level can be too high.", "The remaining notes are on the crystal's structure and ground state.", "A partly filled 5f shell has several states in r²SCAN, and a calculation can end in one that is up to 0.1 eV per atom above the lowest, with another gap and another ranking of the magnetic orders. In our tests, r²SCAN's volumes for metals with moments on uranium, plutonium or americium ran from 6% too small to 15% too large. In our tests against measurement, r²SCAN bound U₂N₃ too strongly, by 0.12 to 0.15 eV per atom, though it had UN's formation energy right.", "The ground state's moments on uranium and plutonium are the spins alone, without the orbital moments that spin–orbit coupling brings. The real moments on uranium and plutonium, and their order, may be quite different, and in many such metals they vanish.", "r²SCAN can give a metal moments that are too large, or that the real one lacks, and can choose the wrong order."], "caution": "The crystal's structure or ground state is in some doubt; see the notes after the results.", "structure": {"cell": {"a": 6.011, "b": 3.525, "c": 6.09, "beta": 109.23}, "sites": [["Ca", "1a", 0, 0, 0], ["Ca", "1f", 0, 0.5, 0.5], ["U", "1e", 0.5, 0.5, 0], ["Pu", "1g", 0.5, 0, 0.5], ["N", "2m", 0.2821, 0, 0.7712], ["N", "2n", 0.2825, 0.5, 0.2389]], "relaxed_in": "r²SCAN", "starting_structure": "a calculated one from the Alexandria database"}, "values": {"filled_shells": {"U 6d": {"electrons_per_atom": 1.9, "centre_eV": -3.87, "lower_mark_eV": -5.0, "upper_mark_eV": -2.2}, "U 5f": {"electrons_per_atom": 2.6, "centre_eV": -1.92, "lower_mark_eV": -3.7, "upper_mark_eV": -0.5}, "Pu 6d": {"electrons_per_atom": 1.6, "centre_eV": -3.55, "lower_mark_eV": -4.8, "upper_mark_eV": -2.0}, "Pu 5f": {"electrons_per_atom": 5.1, "centre_eV": -1.21, "lower_mark_eV": -3.0, "upper_mark_eV": -0.4}, "N 2p": {"electrons_per_atom": 4.1, "centre_eV": -3.29, "lower_mark_eV": -4.6, "upper_mark_eV": -2.2}}, "states_at_the_fermi_level_per_eV_per_atom": 0.19, "mean_states_per_eV_per_atom_in_ranges_from_the_fermi_level": {"−1.5 to 0 eV": 0.5, "−0.3 to 0 eV": 0.27, "0 to 0.3 eV": 0.32, "0 to 1.5 eV": 0.93}, "shares_at_the_fermi_level_percent": {"Pu 5f": 52, "U 5f": 20, "Ca 3d": 13, "Pu 6d": 8, "U 6d": 4, "N 2p": 2, "the rest": 1}, "states_at_the_fermi_level_per_eV_per_atom_of_its_element": {"Ca 3d": 0.097, "U 6d": 0.062, "U 5f": 0.3, "Pu 6d": 0.12, "Pu 5f": 0.79, "N 2p": 0.008}}, "ground_state": {"method": "r²SCAN", "program": "our DFT code", "energy_above_hull_meV_per_atom": 29, "magnetic_order": "ferromagnetic", "kind_of_order_is_decided_in_this_method": false}, "notes_on_the_results": {"notes": ["Within 1.5 eV of the Fermi level the density of states, per eV and atom and averaged over about 0.1 eV, is highest (1.40) at +1.10 eV. Unaveraged, it is under 0.002, as in a gap or a very light band, from about −1.77 to −1.42 eV.", "The remaining notes are on the crystal's structure and ground state.", "The magnetic order is undecided, since the states that were compared may fill their orbitals differently.", "DFT can miss strong correlation in the 5f bands of uranium and plutonium, so the real states at the Fermi level may be quite different.", "The ground state's bands, in r²SCAN, touch or overlap only slightly, and that functional can close a real gap.", "Spin–orbit coupling takes the ground state's density of states at the Fermi level from 0.19 to 0.35 per eV per atom."]}, "run_times": {"this_property": ["Our DFT code, r²SCAN single point with density of states, 2 runs (8 atoms, 360 k-points, 2,736-point k-mesh for the density of states, spin-polarised): 2.4 to 2.6 min each on 16 vCPUs (Intel Xeon).", "Of these, the runs added for the analysis of the shells (methods run: r²SCAN) used 42 vCPU-minutes.", "Of these, the runs added for the analysis of the Fermi level (methods run: r²SCAN) used 39 vCPU-minutes.", "A calculation may also rest on runs that weren't added for it."]}}